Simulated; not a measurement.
{"formula": "Ca2Zn3Sn", "space_group": "Fmmm", "property": "optical response and colour of a metal", "method": {"name": "r²SCAN", "program": "dft", "known_error": "In our tests on 21 metals, its reflectance near 633 nm missed the measured one by 4 percentage points in the median, but by 19 to 28 in copper, TiN and AuAl₂, and in an earlier test by 38 in VN."}, "notes": ["The spectrum is that of independent particles, without local fields or spin–orbit coupling. The free electrons' damping isn't calculated, but taken as 0.1 eV. The transitions between bands are smeared by 0.1 eV, and their lifetimes, which would smooth peaks and dips, are left out.", "A reflectance is a flat surface's at normal incidence, and the colour is that of its mirror reflection in daylight. They and ε are means over polarisations. The film is free-standing and has that mean ε, and the sunlight is AM1.5G. The sphere is far smaller than the wavelength, and a value for a range is a mean over photon energy.", "The lowest plasmon is taken as the first energy at which ε₁ rises through zero with an ε₂ under 2, or under 5 if that zero is sharp. The strongest peak of energy loss can lie far higher. Over 8 eV ε₁ often grazes zero, so the plasmon can be many eV wide, and another zero could have counted. Its energy hasn't been tested against measurement."], "values": {"unscreened_plasma_energy_of_free_electrons_eV": 3.38, "least_unscreened_plasma_energy_over_polarisations_eV": 3.11, "polarisation_of_plasmon_and_onset": "along a", "lowest_plasmon_eV": 12.24, "interband_onset_eV": null, "reflectance_percent": {"450 nm": 48, "550 nm": 61, "633 nm": 65, "650 nm": 65}, "permittivity_at_633_nm": {"ε1": -6.8, "ε2": 21}, "interband_ε2": {"0.5 eV": 32, "0.75 eV": 55, "1 eV": 34, "1.25 eV": 32, "1.5 eV": 23, "2 eV": 20, "3 eV": 9.0, "5 eV": 5.0}, "plasmonic_quality_−ε1/ε2_at_633_nm": 0.32, "colour_CIELAB": {"L*": 82, "a*": -1, "b*": 12, "C*": 12}, "sunlight_absorbed_by_an_opaque_piece_percent": 40, "daylight_through_a_10_nm_film_percent": 28, "width_of_hyperbolic_range_eV": 0.0, "absorption_of_a_small_sphere_in_water_um2_per_um3": {"400 to 700 nm": 23, "700 to 1350 nm": 4.6}, "mean_interband_ε2_from_800_to_2500_nm": 36}, "structure": {"cell": {"a": 7.43, "b": 9.176, "c": 15.868}, "sites": [["Ca", "8f", 0.25, 0.25, 0.25], ["Ca", "8g", 0.2436, 0, 0], ["Zn", "8i", 0, 0, 0.1618], ["Zn", "16m", 0, 0.2433, 0.0801], ["Sn", "8i", 0, 0, 0.3354]], "relaxed_in": "r²SCAN", "starting_structure": "a calculated one from the Alexandria database"}, "ground_state": {"method": "r²SCAN", "program": "dft", "energy_above_hull_meV_per_atom": 39, "magnetic_order": "none"}, "notes_on_the_results": {"notes": ["The free electrons' plasma energy is 3.38 eV (3.6 along a, 3.4 along b and 3.1 along c). The plasmon is given for light polarised along a, where the crystal conducts best. That polarisation's ε₁ first rises through zero at 0.46 eV, but with an ε₂ of 38 that is too damped to count as a plasmon. The lowest zero that is sharp, or has little loss, is the plasmon at 12.24 eV.", "Up to 8 eV, the mean ε₂ of the transitions between bands has a local peak of 55 at 0.8 eV. For light polarised along a, the ε₂ of the transitions between bands is already over 1 at 0.3 eV, the lowest energy that is looked at, so no onset is given. A clear window, in which it stays under 1 just above the plasmon, is looked for only where the plasmon lies under 5 eV.", "At 633 nm, by axis, ε is −11 + 8.7i along a, −3.0 + 28i along b and −6.8 + 26i along c. Depending on the polarisation, it reflects 71% along a, 61% along b and 63% along c, a contrast of 10 points.", "The absorption of a small sphere of it in water has no strong, clear peak between 0.5 and 5 eV, but rises to 85 μm² per μm³ by 5 eV. The sphere's plasmon needs ε₁ near −3.5 and a small ε₂.", "From 0.77 eV to 1.89 eV, ε₁ is negative for one polarisation and positive for another, and that is the widest of several such stretches. But to count as hyperbolic it has to be larger in size than ε₂ in both, and no such range is 0.05 eV wide. Within that stretch it comes nearest at 1.68 eV, where ε is −18 + 14i along a, 9.4 + 23i along b and 5.4 + 28i along c."]}, "run_times": {"this_property": ["r²SCAN single point with independent-particle optics (12 atoms, 240 k-points, 120-point k-mesh for the optics, 169 bands, k·p interpolation between the k-points): 2.4 min on 4 vCPUs (AMD EPYC)."]}}